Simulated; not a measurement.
{"formula": "Ga2ThBr6", "space_group": "Pnnm", "property": "band gap", "method": {"name": "HSE06, without phonons or spin–orbit coupling, but for the values that name the coupling", "program": "dft", "known_error": "In our tests on 31 oxides and halides of Zn, Cd, Ga, In, Ge, Sn or Sb, HSE06's gap was nearly always narrower than the measured one, by 0.55 eV on average."}, "notes": ["HSE06's band edges were sought on its k-mesh, at points where the ground state's bands lie at or near their edges, and where its own levels pointed to a narrower gap. So a place that symmetry doesn't fix is usually taken from those bands, and is only rough.", "The change that spin–orbit coupling makes to the gap is from HSE06 made self-consistent with it.", "Coordinates of k are in the reciprocal axes of the conventional cell."], "caution": "The crystal's structure or ground state is in some doubt; see the notes after the results.", "structure": {"cell": {"a": 6.47, "b": 7.823, "c": 12.617}, "sites": [["Ga", "4e", 0, 0, 0.1669], ["Th", "2c", 0, 0.5, 0], ["Br", "4g", 0.2545, 0.2033, 0], ["Br", "8h", 0.2415, 0.6657, 0.1583]], "relaxed_in": "r²SCAN+rVV10", "starting_structure": "a calculated one from the Alexandria database"}, "values": {"band_gap_eV": 3.56, "gap_type": "indirect", "valence_top_at": "Γ", "conduction_bottom_at": "near k = (0, 0.33, 0)", "least_direct_gap_eV": 3.67, "least_direct_gap_at": "Γ", "band_gap_with_spin_orbit_eV": 3.52, "least_direct_gap_with_spin_orbit_eV": 3.57}, "ground_state": {"method": "r²SCAN+rVV10", "program": "dft", "energy_above_hull_meV_per_atom": 98, "band_gap_eV": 2.88, "band_gap_with_spin_orbit_eV": 2.8, "magnetic_order": "none"}, "notes_on_the_results": {"notes": ["At their nearest, the two edges' k-points lie 0.27 Å⁻¹ apart.", "The remaining notes are on the crystal's structure and ground state.", "Another structure of this formula, one built by analogy with a form of In₂ThBr₆, in space group C2/c, lies 28 meV per atom below the crystal."]}, "run_times": {"this_property": ["HSE06 single point with band energies (18 atoms, 18 k-points, bands at 7 k-points): 24 s on 32 vCPUs (Intel Xeon).", "HSE06 single point with band energies (18 atoms, 8 k-points, bands at 2 k-points): 25 s on 16 vCPUs (Intel Xeon).", "HSE06+SOC single point with band energies (18 atoms, 8 k-points, bands at 2 k-points): 95 s on 32 vCPUs (Intel Xeon).", "Together these used 70 vCPU-minutes."]}}